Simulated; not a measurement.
{"formula": "SnSiO3", "space_group": "P2/c", "property": "spin–orbit splittings at the band edges", "method": {"name": "r²SCAN with spin–orbit coupling", "program": "dft", "known_error": "In our tests on 11 semiconductors with no atom heavier than tellurium, r²SCAN's split-off energies were typically 5% under the measured ones (in Carrier and Wei, arXiv:cond-mat/0403409), while its gaps are usually too narrow, and its spin splittings have had only one test against measurement (Sakano et al., arXiv:1205.3005)."}, "notes": ["The bands, and so the gap, were made self-consistent with spin–orbit coupling, with no atom moved.", "The crystal has an inversion, which with time reversal keeps every level twofold, so no band's spins are split.", "Coordinates of k are in the reciprocal axes of the conventional cell.", "The remaining notes are on the crystal's structure and ground state.", "The gap in r²SCAN is typically 20 to 30% too narrow, by our tests."], "values": {"r²SCAN_gap_without_the_coupling_eV": 2.83, "r²SCAN_gap_with_the_coupling_eV": 2.82, "valence_top_at": "zone-boundary point k = (0, 0.5, 0)", "conduction_bottom_at": "zone-boundary point k = (0, 0.5, 0)", "valence_spin_splitting_meV": 0, "valence_spin_splitting_coefficient_α_eV_Å": 0, "conduction_spin_splitting_meV": 0, "conduction_spin_splitting_coefficient_α_eV_Å": 0}, "structure": {"cell": {"a": 11.492, "b": 6.965, "c": 13.044, "beta": 121.28}, "sites": [["Sn", "4g", 0.1314, 0.4574, 0.1754], ["Sn", "4g", 0.2191, 0.1782, 0.8918], ["Sn", "4g", 0.4254, 0.1276, 0.3305], ["Si", "4g", 0.1443, 0.0936, 0.5994], ["Si", "4g", 0.2542, 0.3205, 0.4525], ["Si", "4g", 0.4607, 0.3705, 0.843], ["O", "2a", 0, 0, 0], ["O", "2f", 0.5, 0.724, 0.25], ["O", "4g", 0.1257, 0.2273, 0.6944], ["O", "4g", 0.1527, 0.4677, 0.3476], ["O", "4g", 0.188, 0.2468, 0.5296], ["O", "4g", 0.253, 0.0732, 0.1667], ["O", "4g", 0.2862, 0.1359, 0.3946], ["O", "4g", 0.3563, 0.4505, 0.2824], ["O", "4g", 0.3943, 0.4402, 0.541], ["O", "4g", 0.3967, 0.1991, 0.8823]], "relaxed_in": "r²SCAN", "starting_structure": "a calculated one from the Materials Project"}, "ground_state": {"method": "r²SCAN", "program": "dft", "energy_above_hull_meV_per_atom": 38, "magnetic_order": "none"}, "notes_on_the_results": {"notes": ["Without the coupling, neither edge is a threefold level that lies clear of the other bands, so no split-off energy is given."]}, "run_times": {"this_property": ["r²SCAN+SOC single point with band energies (60 atoms, 12 k-points, with a search for the band edges over many further k-points): 72 s on 16 vCPUs (AMD EPYC)."]}}